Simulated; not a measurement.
{"what": "Modifying a surface, as before an etch: O replaced by 2 F, on fluorinated rutile GeO₂(110), with 5.6 terminal F and 5.6 bridging F per nm²", "coverage": "2 exchanges in the cell, which is 1.9 per nm², or 1/3 for each (1×1) cell of the unreconstructed face", "series": "The coverage changes, through 1, 2, 3, 4 and 6 in the cell.", "method": "Plane-wave PAW DFT in our DFT code, with a smooth cutoff centred on 570 eV, a Γ-centred 2×2 mesh, a dipole correction, and Gaussian smearing of 0.02 eV, extrapolated to zero. Slabs and gases were relaxed in r²SCAN+rVV10. RPBE, rev-vdW-DF2 and HSE06 are single points on the r²SCAN+rVV10 structures and lattice, and of those only rev-vdW-DF2 has dispersion. The cell keeps the untreated lattice, so a modified layer can be strained. Energies have no zero-point, thermal or spin–orbit terms, and none is a barrier. Each slab's energy had a search for lower electronic states, spin-polarised ones included (a lighter one in HSE06). Each gas is the lowest of a few shapes, in each functional's own lowest spin, which needn't be the measured ground state.", "starting_surface": "F₂₄Ge₄₈O₈₄, over 107.1 Å². The slab was cut from the bulk crystal, with 4 trilayers, of which the lowest 2 are held. Some of the top layer's O were each exchanged for two F, at places that were sought with the learned potential PET-MAD and ranked in r²SCAN+rVV10. Its back has the same ending, which is held too. Binding on this face changes with the number of layers. On the bare slab, split water is bound about 0.1 eV (7%) more weakly than with five or six.", "search": "Basin hopping with short anneals, on the learned potentials PET-MAD-XS and PET-MAD-S (1.6), which have no spin, tried 5,110 structures, with the added atoms on the surface, in its bonds and beneath it. From the lowest, 200 more were tried on another learned potential. The lowest structures at a neighbouring coverage (after a further search) were also tried here, first on a learned potential. The structure shown was missed by this coverage's own search, and found by a further search from a neighbouring coverage's lowest. The surface's own atoms could move, but none was added or lost beyond the exchange, which fixes only the net composition. A structure didn't count if a molecule had come off, if two like added atoms had bonded, if one lay among the held atoms, or if it stood over 6 Å above the starting top. DFT calculated 23 of them and relaxed 15, with PET-MAD-S choosing the optimiser's steps. The lowest in this cell needn't be the real surface's form, nor one that it can reach.", "known_errors": "This surface's values haven't been checked against measurements. On elemental metals, r²SCAN+rVV10 overbound 14 measured adatoms by a mean 12% of their bonds (0.41 eV), and RPBE erred by 5%. Against nine measured enthalpies of reactions among main-group gases, the bare electronic energies were off by a mean 2% (0.16 eV) in r²SCAN+rVV10, 8% in RPBE, 5% in rev-vdW-DF2 and 2% in HSE06. Against four of tungsten's fluorides, which also lack spin–orbit coupling, r²SCAN+rVV10 overbound by a mean 7% (0.9 eV). Removal energies haven't been checked against measurements, and aren't etch rates. They can jump by several eV between coverages, with how well the hole heals. Of about 1,600 whose remaining atoms another calculation also reached, a fifth were over 10% lower with the rest in its lowest known form. RPBE's removal energies can be far below the others'. In one test each on Si, TiN and HfO₂, relaxing the slabs in RPBE at its own volume raised them by 1, 5 and 19% (up to 0.65 eV), which closed under a fifth of that difference. A second search, twice as hard and from another seed, ended over 0.05 eV a cell above or below the first in 3 of 78 plain overlayers, and in 33 of 76 rebuilt layers. Those 33 differed by a median 3% of the mean reaction energy (0.04 eV), and four by over 10%. On the same structures and one k-point, VASP differed from our DFT code by a mean 0.7% in both 173 reaction energies (0.01 eV) and 100 removal energies (0.03 eV). Lower structures can still have been missed. A rebuilt layer's shift of levels depends on the structure that its search ended in, which all the methods share. In 76 such layers a second search moved it by a mean 22% (0.24 eV) in r²SCAN+rVV10, and by up to 2 eV, with a change of sign. It moved 78 plain overlayers' shifts by a mean 4%, and seven of those by 0.05 to 0.5 eV.", "lowest_structure_in_r²SCAN+rVV10": "Back bonds broken in the cell, besides those of the atoms that were exchanged: 8 (4 of them to the starting surface's bridging OH, NHₓ or F). Added atoms that lie beneath a neighbour: 2. Atoms other than H, N, O, S and halogens that lie over 1.2 Å from the starting places that they best match: 1 Ge (up to 5.7 Å; 1 lifted by over 1.5 Å, and at most 2.6). New bonds among the surface's own atoms: 3 Ge–O and 1 Ge–F.", "reaction_energies_eV (negative is downhill)": [{"reaction": "O(surface) + 2 HF(g) → 2 F(surface) + H₂O(g)", "mean_from_the_starting_surface": {"r²SCAN+rVV10": -0.45, "RPBE": -0.45, "rev-vdW-DF2": -0.34, "HSE06": -0.38}, "methods_on_its_sign": "they agree", "mean_from_1_to_2_in_the_cell": {"r²SCAN+rVV10": -0.93, "RPBE": -0.88, "rev-vdW-DF2": -0.77, "HSE06": -0.93}}, {"reaction": "O(surface) + F₂(g) → 2 F(surface) + 1/2 O₂(g)", "mean_from_the_starting_surface": {"r²SCAN+rVV10": -3.59, "RPBE": -3.49, "rev-vdW-DF2": -3.34, "HSE06": -3.58}, "methods_on_its_sign": "they agree"}], "taking_off_an_atom": {"about": "The energy to take one atom of the surface into the gas, alone or with ligands from within 5 Å. PET-MAD-S ranked up to 12 unlike atoms that have enough within that reach, mostly with only their own and the nearest others, and DFT relaxed what the easiest of those left behind. That had no further search, so each value is an upper bound on its reaction's energy in this cell. A lone atom was taken from a modified site. Bonds and moves are net changes, since a like atom can drop into the hole. Only these products were tried.", "from_this_surface": [{"leaves_as": "GeF₄(g)", "its_unpaired_electrons_in_r²SCAN+rVV10": 0, "energy_eV": {"r²SCAN+rVV10": 3.83, "RPBE": 0.63, "rev-vdW-DF2": 2.79, "HSE06": 2.47}, "methods_on_the_sign": "they agree", "bonds_cut": {"Ge–O": 4, "Ge–F": 3}, "its_ligands": "It had 2 of its 4 ligands, and took 2 from other atoms.", "atoms_tried": 8, "largest_move_of_the_rest_Å": 0.39}]}, "the_modified_layer": {"about": "All in r²SCAN+rVV10, as means over each group. For the surface's own atoms, two numbers are the values before and after the modification. Bonds are judged by distance. A back bond joins two of the starting surface's atoms, other than H and terminal groups, and counts as broken once it's 25% longer or another atom has gone into it. ICOHP (more negative for a stronger covalent bond, and not a bond energy) and the bond order ICOBI come from our DFT code's own, still provisional projection, and compare only between bonds of the same elements. Bader's charges are left out where their basins are in doubt. Löwdin's depend on the projection, and show only trends. The starting surface already has atoms like the added ones, so which count as added, here and in the structure, goes only by matching their places, and differs from the net change. That also counts any contact that has only slipped across our limit for a bond, with hardly a move.", "added_atoms": [{"atoms": "2 F, bonded to 2 Ge, with at least one of those over 0.6 Å above it", "height_over_those_Å": 0.31, "Bader_charge_e": -0.75, "Löwdin_charge_e": -0.43, "F–Ge": {"length_Å": 1.904, "range_Å": [1.87, 1.94], "ICOHP_eV": -4.65, "ICOBI": 0.37}}, {"atoms": "1 F, bonded to 1 Ge", "height_over_those_Å": 0.93, "Bader_charge_e": -0.67, "Löwdin_charge_e": -0.42, "F–Ge": {"length_Å": 1.683, "ICOHP_eV": -8.26, "ICOBI": 0.75}}, {"atoms": "1 F, bonded to 2 Ge", "height_over_those_Å": -0.17, "Bader_charge_e": -0.73, "Löwdin_charge_e": -0.41, "F–Ge": {"length_Å": 1.909, "ICOHP_eV": -4.51, "ICOBI": 0.37}}], "net_change_in_the_count_of_F_atoms, by_their_bonds_to_atoms_other_than_H": {"F with 1": 3, "F with 2": 1}, "lowest_and_highest_added_atom_over_the_starting_top_Å": [-3.1, 1.64], "mean_distance_to_the_nearest_like_added_atom_Å": {"F": 3.67}, "the_surface's_atoms": [{"atoms": "6 Ge, bonded to 1 F of the added atoms", "rise_Å": 0.03, "Bader_charge_e": [2.64, 2.66], "change_of_Löwdin_charge_e": 0.05, "back_bonds_an_atom": {"before": 5.7, "kept": 4.7, "broken": 0.3, "lost_in_the_exchange": 0.7}, "kept_back_bonds": {"to": "F, O", "length_Å": [1.89, 1.875], "ICOHP_eV": [-5.63, -5.87], "ICOBI": [0.509, 0.532]}}, {"atoms": "1 lifted Ge, bonded to 1 F of the added atoms", "rise_Å": 2.65, "Bader_charge_e": [2.65, 2.61], "change_of_Löwdin_charge_e": 0.17, "back_bonds_an_atom": {"before": 6.0, "kept": 1.0, "broken": 3.0, "lost_in_the_exchange": 2.0, "new": {"O": 1.0, "F": 1.0}}, "kept_back_bonds": {"to": "O", "length_Å": [1.863, 1.717], "ICOHP_eV": [-6.38, -8.59], "ICOBI": [0.59, 0.883]}}], "broken_back_bonds_in_the_cell": 8}, "levels_eV": {"about": "The edges are the highest filled and lowest empty levels on the mesh, from the vacuum over the top face. The whole slab's are often states of its untreated back, so the upper half's take only levels with a third or more of their weight above about the starting slab's middle, and can jump by 1 eV or more as a level crosses that share. They are a thin slab's, which may be surface states, and aren't the bulk's ionisation energy or electron affinity.", "edges": {"r²SCAN+rVV10": {"before": {"whole_slab": [-9.72, -6.94], "upper_half": [-9.72, -6.94]}, "after": {"whole_slab": [-9.81, -6.95], "upper_half": [-9.81, -6.95]}}, "HSE06": {"before": {"whole_slab": [-10.74, -6.68], "upper_half": [-10.74, -6.68]}, "after": {"whole_slab": [-10.83, -6.7], "upper_half": [-10.83, -6.7]}}}, "rise_of_the_vacuum_level_over_the_held_atoms'_potential": {"r²SCAN+rVV10": 0.08, "RPBE": 0.06, "rev-vdW-DF2": 0.05, "HSE06": 0.09}}, "other_structures": {"others_that_r²SCAN+rVV10_relaxed_to_within_0.01_to_0.2_eV_a_cell": 0, "some_with_other_sites_or_bonds (which needn't be the next lowest)": [{"r²SCAN+rVV10_energy_above_this_one_eV_a_cell": 0.58, "added_atoms": "2 F bonded to 2 Ge; 1 F bonded to 1 Ge; 1 F bonded to 2 Ge, with at least one of those over 0.6 Å above it. Broken bonds of the surface's own: 6. New ones: 2."}, {"r²SCAN+rVV10_energy_above_this_one_eV_a_cell": 0.6, "added_atoms": "2 F bonded to 1 Ge; 1 F bonded to 2 Ge; 1 F bonded to 2 Ge, with at least one of those over 0.6 Å above it. Broken bonds of the surface's own: 4."}]}, "structure": {"about": "Relaxed in r²SCAN+rVV10, in Cartesian Å, and without its 84 deepest atoms.", "cell": [[10.619, 0.0, 0.0], [3.333, 10.083, 0.0], [0.0, 0.0, 32.0]], "added": ["F 3.97 1.68 16.64", "F 9.27 4.33 13.09", "F 9.32 6.76 11.90", "F 6.93 5.04 11.90"], "others": ["F 1.74 0.08 16.58", "Ge 3.09 0.58 15.71", "O 7.36 9.39 15.03", "F 2.81 5.91 14.97", "F 11.05 4.22 14.97", "F 8.80 2.59 14.96", "F 6.43 0.89 14.96", "F 5.18 7.62 14.95", "F 9.50 6.87 14.49", "F 6.77 4.91 14.47", "F 4.61 3.34 14.36", "O 2.37 1.62 14.36", "F 11.67 8.45 14.36", "F 13.93 10.08 14.32", "Ge 11.16 4.19 13.27", "Ge 8.79 2.48 13.26", "Ge 2.82 5.89 13.25", "Ge 7.47 9.31 13.25", "Ge 5.09 7.59 13.24", "Ge 6.47 0.86 13.24", "Ge 10.41 7.53 13.21", "Ge 5.85 4.24 13.20", "O 2.40 4.04 13.16", "O 8.35 0.67 13.16", "F 7.02 7.48 13.16", "O 9.33 9.09 13.16", "O 10.69 2.36 13.16", "O 3.23 7.75 13.13", "O 4.71 5.76 13.13", "O 11.54 6.03 13.11", "O 6.93 2.70 13.10", "O 5.56 9.41 13.09", "O 4.60 1.04 13.08", "Ge 3.48 2.54 13.08", "Ge 1.17 0.87 13.08", "Ge 12.76 9.24 13.05", "O 4.67 3.41 11.96", "O 11.56 8.39 11.95", "O 10.60 0.02 11.91", "O 2.31 1.71 11.90", "O 11.12 4.20 11.31", "O 8.81 2.52 11.30", "O 7.48 9.23 11.30", "O 5.17 7.56 11.30", "O 2.83 5.88 11.29", "O 6.49 0.83 11.29", "Ge 9.96 3.36 10.11", "Ge 12.28 5.04 10.11", "Ge 6.31 8.41 10.11", "Ge 3.99 6.72 10.11", "Ge 7.64 1.68 10.11", "Ge 5.31 0.00 10.10", "O 8.84 4.92 10.08", "O 7.44 6.85 10.07", "O 2.87 8.26 10.06", "O 4.20 1.55 10.05", "O 6.53 3.24 10.05", "O 11.15 6.58 10.04", "O 8.74 0.13 10.04", "O 5.20 9.95 10.04", "O 2.79 3.51 10.04", "Ge 4.66 3.37 10.03", "O 5.12 5.19 10.03", "O 9.74 8.53 10.03", "O 11.07 1.82 10.02", "Ge 11.61 8.40 10.02", "Ge 10.62 0.00 10.00", "Ge 2.33 1.69 9.99", "Ge 6.98 5.05 9.96", "Ge 9.30 6.72 9.96"]}, "run_times": ["r²SCAN+rVV10 relaxation of the starting surface in our DFT code, with other functionals' single points (156 atoms): 746 s on 16 vCPUs (AMD EPYC).", "r²SCAN+rVV10 relaxations of a gas in our DFT code, with other functionals' single points, 5 runs (2 to 5 atoms): 71 to 1,851 s each on 8 vCPUs (AMD EPYC).", "relaxations with the treatment undone, on the learned potential PET-MAD-S (1.6): 140 s on 16 vCPUs (AMD EPYC 9755).", "HSE06 single points in our DFT code, from r²SCAN+rVV10's states, 2 runs (156 to 158 atoms): 59 to 79 s each on one H100.", "basin hopping on the learned potentials PET-MAD-XS and PET-MAD-S (1.6), 3 runs (158 atoms): 2,362 to 3,461 s each on 16 vCPUs (AMD EPYC, Intel Xeon).", "random changes to structures, with no calculation: 19 s on 4 vCPUs (Intel Xeon).", "relaxations with a learned potential, and not DFT, 2 runs (158 atoms): 5 to 29 s each on one shared H100.", "r²SCAN+rVV10 relaxations of a coverage's candidates in our DFT code, with other functionals' single points, 2 runs (158 atoms): 1,834 to 7,869 s each on 16 vCPUs (Intel Xeon, Intel Xeon 6975P-C).", "r²SCAN+rVV10 relaxations of the surfaces that products leave behind, in our DFT code, with other functionals' single points (153 atoms): 1,690 s on 16 vCPUs (Intel Xeon 6975P-C)."]}